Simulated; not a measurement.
{"formula": "CsCl", "space_group": "Pm-3m", "property": "infrared spectrum", "method": {"name": "r²SCAN+rVV10, from the harmonic vibrations at Γ and the Born charges, with the response to a field in r²SCAN", "program": "dft", "known_error": "In our tests of r²SCAN on 200 measured infrared and Raman lines of 41 crystals, half of the frequencies were within 1.6% and nine in ten within 7%, soft ones worst, but no intensity was compared with a measurement."}, "notes": ["By symmetry, the optical modes are T1u, seen in infrared spectra alone.", "The lines are at their harmonic, transverse frequencies. Stability away from Γ wasn't calculated. Intensities are areas, averaged over directions and for a mole of the formula as it's written. A relative one has the largest as 100. Only the main shares of the kinetic energy are given.", "The remaining notes are on the crystal's structure and ground state.", "The gap of a halide in r²SCAN+rVV10 is typically 25 to 35% too narrow, by our tests."], "values": {"infrared_active_lines": 1, "strongest_line_cm-1": 107, "its_intensity_km_per_mol": 181, "total_intensity_km_per_mol": 181, "highest_polar_longitudinal_frequency_cm-1": 166, "lines": [{"frequency_cm-1": 107, "symmetry": "T1u", "relative_intensity": 100, "raman_active": false, "kinetic_energy": "Cl 79%, Cs 21%"}]}, "measured": ["The measured highest infrared-active phonon that isn't an LO mode is 101 cm⁻¹, at room temperature, by far-infrared transmission, on a film (Fuller, thesis, 1965).", "A measured frequency includes anharmonicity, which a harmonic one leaves out, and a mode that the measurement doesn't see can lie higher.", "Measured: zone-centre LO phonon 160 cm⁻¹ (CsCl type).", "Measured: zone-centre LO phonon 165 cm⁻¹ (CsCl type, infrared reflectivity oscillator fit).", "Measured: zone-centre LO phonon 164 cm⁻¹."], "structure": {"cell": {"a": 4.085}, "sites": [["Cs", "1a", 0, 0, 0], ["Cl", "1b", 0.5, 0.5, 0.5]], "relaxed_in": "r²SCAN+rVV10", "starting_structure": "a measured one from the Crystallography Open Database"}, "ground_state": {"method": "r²SCAN+rVV10", "program": "dft", "energy_above_hull_meV_per_atom": 0, "magnetic_order": "none"}, "notes_on_the_results": {"notes": ["The Born charges, as means over directions and each element's atoms, are 1.32 for Cs and −1.32 for Cl. A flat surface's strongest phonon polariton, at which the permittivity is −1, lies at 153 cm⁻¹."]}, "run_times": {"this_property": ["r²SCAN+rVV10 finite-difference Γ-point phonons with their ground state (2 atoms, 128 k-points): 6 s on 4 vCPUs (AMD EPYC).", "r²SCAN DFPT permittivity and Born charges with their ground state (2 atoms, 128 k-points, further k-points of its own for the field's response): 6 s on 4 vCPUs (AMD EPYC).", "Together these used 48 vCPU-seconds."]}}